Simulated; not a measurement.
{"formula": "CaPd2F6", "space_group": "C2/c", "property": "spin–orbit splittings at the band edges", "method": {"name": "r²SCAN with spin–orbit coupling", "program": "dft", "known_error": "In our tests on 11 semiconductors with no atom heavier than tellurium, r²SCAN's split-off energies were typically 5% under the measured ones (in Carrier and Wei, arXiv:cond-mat/0403409), while its gaps are usually too narrow, and its spin splittings have had only one test against measurement (Sakano et al., arXiv:1205.3005)."}, "notes": ["The bands, and so the gap, were made self-consistent with spin–orbit coupling, with no atom moved.", "The crystal has an inversion, which with time reversal keeps every level twofold, so no band's spins are split.", "Coordinates of k are in the reciprocal axes of the conventional cell."], "caution": "The crystal's structure or ground state is in some doubt; see the notes after the results.", "values": {"r²SCAN_gap_without_the_coupling_eV": 1.0, "r²SCAN_gap_with_the_coupling_eV": 0.97, "valence_top_at": "zone-boundary point k = (1, 0, 0)", "conduction_bottom_at": "Γ", "valence_spin_splitting_meV": 0, "valence_spin_splitting_coefficient_α_eV_Å": 0, "conduction_spin_splitting_meV": 0, "conduction_spin_splitting_coefficient_α_eV_Å": 0}, "structure": {"cell": {"a": 12.084, "b": 6.606, "c": 6.889, "beta": 94.35}, "sites": [["Ca", "4e", 0, 0.159, 0.25], ["Pd", "8f", 0.2434, 0.4974, 0.4795], ["F", "8f", 0.0919, 0.4044, 0.4127], ["F", "8f", 0.097, 0.0721, 0.967], ["F", "8f", 0.2476, 0.3513, 0.7327]], "relaxed_in": "r²SCAN", "starting_structure": "a calculated one from the Alexandria database"}, "ground_state": {"method": "r²SCAN", "program": "dft", "energy_above_hull_meV_per_atom": 107, "magnetic_order": "none"}, "notes_on_the_results": {"notes": ["Without the coupling, neither edge is a threefold level that lies clear of the other bands, so no split-off energy is given.", "The remaining notes are on the crystal's structure and ground state.", "In our tests on compounds of Rh, Ir, Pd, Pt or Au with oxygen or a halogen, so narrow a gap in r²SCAN was typically 45 to 65% narrower than HSE06's, which may itself be too wide."]}, "run_times": {"this_property": ["r²SCAN+SOC single point with band energies (18 atoms, 60 k-points, with a search for the band edges over many further k-points): 29 s on 16 vCPUs (AMD EPYC)."]}}